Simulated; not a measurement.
{"formula": "Rb3Ca2H4F3", "space_group": "Immm", "property": "Bader charges", "method": {"name": "r²SCAN, with Bader's analysis of the density", "program": "our DFT code", "known_error": "In our tests on over 100 crystals, our DFT code's and VASP's mean charges of an element differed by 0.01 e in the median, and by about 0.3 e at most, in perchlorates, where our DFT code's match a calculation with all the electrons."}, "notes": ["Sites are numbered by element in the order of the structure's list, and are given only where an element's atoms differ by 0.05 e or more.", "A Bader charge is not an oxidation state: in a salt it's usually smaller, and in an alloy it also counts how the atoms share the space.", "Our own script averages the atoms' charges, and gives any maximum of the density on a bond between two like atoms of a non-metal or metalloid to those atoms.", "The remaining notes are on the crystal's structure and ground state.", "The gap in r²SCAN is typically 20 to 30% too narrow, by our tests."], "structure": {"cell": {"a": 4.461, "b": 4.462, "c": 23.573}, "sites": [["Rb", "2a", 0, 0, 0], ["Rb", "4i", 0, 0, 0.1848], ["Ca", "4i", 0, 0, 0.4054], ["H", "4i", 0, 0, 0.3076], ["H", "4j", 0.5, 0, 0.4059], ["F", "2c", 0.5, 0.5, 0], ["F", "4j", 0.5, 0, 0.093]], "relaxed_in": "r²SCAN", "starting_structure": "a calculated one from the Alexandria database"}, "values": {"mean_charges_e": {"Rb": 0.83, "Ca": 1.58, "H": -0.76, "F": -0.86}, "charges_of_unlike_sites_e": {"Rb1": 0.87, "Rb2": 0.81}, "mean_basin_volumes_Å3": {"Rb": 29.0, "Ca": 12.7, "H": 17.6, "F": 16.9}}, "ground_state": {"method": "r²SCAN", "program": "our DFT code", "energy_above_hull_meV_per_atom": 1, "magnetic_order": "none"}, "run_times": {"this_property": ["Our DFT code, r²SCAN single point with Bader charges (12 atoms, 200 k-points): 11 s on 4 vCPUs (Intel Xeon)."]}}